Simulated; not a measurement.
{"formula": "TlTi2Br6", "space_group": "C2/m", "property": "effective masses", "method": {"name": "r²SCAN+U+rVV10 without spin–orbit coupling or phonons, as the bare bands' conductivity masses, averaged over each edge's carriers at 300 K", "program": "The DFT code and BoltzTraP2 26.3.1"}, "notes": ["A carrier's mass is the harmonic mean over directions.", "The distance to the next band is the least at one k-point, among the states within 0.1 eV of the edge.", "A density-of-states mass is that of one band with both spins which would hold as many carriers.", "The moments are held in their order, which a real crystal may have lost at 300 K. Another order, even of nearly the same energy, can halve or double a heavy mass.", "These masses can depend strongly on the U, and with the same U two codes differed by a quarter in one of our tests. Real carriers in such a crystal may hop as small polarons, which are left out.", "Coordinates of k are in the reciprocal axes of the conventional cell.", "The remaining notes are on the crystal's structure and ground state.", "In our tests on five chlorides and bromides, the gap in r²SCAN with a U was up to 1.5 eV too narrow.", "r²SCAN+U+rVV10 can choose the wrong magnetic order, or give one to a crystal that really has none.", "With a U, an order of the d orbitals can distort a crystal far more than it really does."], "caution": "Some of these results are doubtful; see the notes after them.", "structure": {"cell": {"a": 6.79, "b": 11.472, "c": 7.412, "beta": 90.59}, "sites": [["Tl", "2a", 0, 0, 0], ["Ti", "4h", 0, 0.3416, 0.5], ["Br", "4i", 0.3735, 0, 0.7236], ["Br", "8j", 0.1724, 0.1767, 0.3029]], "relaxed_in": "r²SCAN+U+rVV10 (U = 1.4 eV on Ti)", "starting_structure": "a calculated one from the Alexandria database"}, "values": {"electron_mass_mₑ": 3.7, "electron_masses_by_direction_mₑ": {"at 3° from the normal to the bc plane": 2.5, "along b": 2.8, "at 3° from c": 24}, "electron_density_of_states_mass_mₑ": 2.6, "effective_density_of_conduction_states_at_300_K_per_cm3": 1.1e+20, "conduction_bottom_at": "Γ", "distance_to_the_next_conduction_band_of_its_spin_eV": 0.86, "distance_to_the_conduction_bottom_of_the_other_spin_eV": 1.56, "hole_mass_mₑ": 4.0, "hole_masses_by_direction_mₑ": {"along b": 2.0, "at 19° from a": 4.5, "at 19° from the normal to the ab plane": 23}, "hole_density_of_states_mass_mₑ": 4.4, "effective_density_of_valence_states_at_300_K_per_cm3": 2.3e+20, "valence_top_at": "zone-boundary point k = (0.5, 0.5, −0.5)", "distance_to_the_next_valence_band_of_its_spin_eV": 0.4, "distance_to_the_valence_top_of_the_other_spin_eV": 1.57}, "ground_state": {"method": "r²SCAN+U+rVV10", "program": "dft", "energy_above_hull_meV_per_atom": 32, "magnetic_order": "ferromagnetic", "kind_of_order_is_decided_in_this_method": false}, "notes_on_the_results": {"notes": ["The gap of these bands, 0.38 eV, is well under HSE06's, 0.78, but HSE06 can overstate the gaps of such compounds, so either may be the nearer.", "The real crystal may be a metal, without these band edges.", "The remaining notes are on the crystal's structure and ground state.", "The crystal's relaxation began in space group P-31m with 9 atoms in the primitive cell, and didn't keep that symmetry.", "The magnetic order is undecided, since the lowest states are too close to rank with confidence."], "on_the_method": {"known_error": "We have no test on magnets or on bands as narrow as its electrons' and holes', whose masses depend strongly on the functional and the U, and whose real carriers often hop as small polarons."}}, "run_times": {"this_property": ["r²SCAN+U+rVV10 single point with band energies, 5 runs (9 atoms, 196 k-points, spin-polarised): from 27 s to 38 s (both of those: bands at 320 k-points) on 16 vCPUs (Intel Xeon), summing to 2.7 min.", "BoltzTraP2, band interpolation and Boltzmann transport (9 atoms, 3 bands, 584 irreducible k-points): 4 s on 4 vCPUs (AMD EPYC).", "Together these used 44 vCPU-minutes."]}}